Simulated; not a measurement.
{"formula": "ZrRh2Cu", "space_group": "Fm-3m", "property": "relaxed structure and formation energy", "method": {"name": "r²SCAN", "program": "dft", "known_error": "On alloys and other crystals with few anions or none in our tests, it missed measured formation enthalpies by 0.05 eV per atom and volumes by 1.5% on average. Its competing phases and elements may have used any of our builds. Put on one zero, their energies agreed within 0.13 meV per atom in nine of ten, but about one magnetic run in fifty ended in another state."}, "notes": ["A learned potential took the relaxation's first steps, and DFT finished it. No distortion of lower symmetry was looked for, except any that an order of spins or orbitals brings, so the crystal may be unstable against one.", "The hull is built from a list of measured and predicted phases of these elements, in the same method. Most of those were relaxed by a learned potential and then loosely by DFT, which in a few left the potential's cell as it was.", "In our tests the cohesive energies of 22 transition metals missed by 0.4 eV per atom on average, and a compound carries its elements' errors in proportion.", "The states at the Fermi level are averaged over about 0.1 eV.", "The formation energy is relative to ω-Zr (lower in r²SCAN than its usual form), fcc Rh and fcc Cu."], "structure": {"cell": {"a": 6.217}, "sites": [["Zr", "4a", 0, 0, 0], ["Rh", "8c", 0.25, 0.25, 0.25], ["Cu", "4b", 0.5, 0.5, 0.5]], "relaxed_in": "r²SCAN", "before_relaxation": {"source": "a calculated one from the Alexandria database", "space_group": "Fm-3m", "cell": {"a": 6.286}, "sites": [["Zr", "4a", 0, 0, 0], ["Rh", "8c", 0.25, 0.25, 0.25], ["Cu", "4b", 0.5, 0.5, 0.5]]}}, "values": {"formation_energy_eV_per_atom": -0.575, "energy_above_hull_meV_per_atom": 75, "cohesive_energy_eV_per_atom": 5.69, "band_gap_eV": 0.0, "states_at_fermi_level_per_eV_per_atom": 0.79, "unenhanced_sommerfeld_coefficient_mJ_per_K2_per_mol_of_atoms": 1.87, "density_g_per_cm3": 9.97, "volume_Å3_per_atom": 15.02, "magnetic_order": "none", "dimensions_of_bonding": 3, "is_polar": false, "nearest_neighbours_Å": {"Rh–Cu": 2.69, "Zr–Rh": 2.69}, "neighbours": {"Zr": "8 Rh at 2.69 Å and 6 Cu at 3.11 Å", "Rh": "4 Zr at 2.69 Å, 4 Cu at 2.69 Å and 6 Rh at 3.11 Å", "Cu": "8 Rh at 2.69 Å and 6 Zr at 3.11 Å"}, "lowest_mixture_of_other_formulas": [{"formula": "Zr2Rh3Cu", "space_group": "P-3m1", "share_of_atoms": 0.5, "formation_energy_eV_per_atom": -0.745, "structure_is_by_analogy": true}, {"formula": "ZrRh3", "space_group": "Pm-3m", "share_of_atoms": 0.333, "formation_energy_eV_per_atom": -0.74, "structure_is_from": "the Materials Project"}, {"formula": "Cu", "share_of_atoms": 0.167}], "energy_above_that_mixture_meV_per_atom": 44}, "notes_on_the_results": {"notes": ["The crystal lies 75 meV per atom above another structure of this formula, one from Alexandria in space group P4/mmm. That structure has a formation energy of −0.650 eV per atom and 14.7 Å³ per atom, and is listed with 4 atoms in its primitive cell. On its own mesh of k-points, that structure's gap is zero in r²SCAN.", "No lower state came from starting with parallel or opposed spins."]}, "run_times": {"relaxation_and_ground_state": ["The learned potential PET-MAD, first guess at the structure, which DFT may not use (4 atoms): 15 s on 4 vCPUs (AMD EPYC).", "r²SCAN single point, 9 runs: from 4 s (4 atoms, 8×8×8 k-mesh, light settings) to 23 s (8 atoms, 256 k-points, spin-polarised, light settings) on 4 vCPUs (Intel Xeon), summing to 89 s.", "r²SCAN relaxation, 2 runs (4 atoms): 10 s (9×9×9 k-mesh, 5 steps) and 22 s (15×15×15 k-mesh, 4 steps) on 4 vCPUs (Intel Xeon).", "r²SCAN single point with band energies (4 atoms, 9×9×9 k-mesh, bands at 132 k-points): 8 s on 4 vCPUs (Intel Xeon).", "Together these used 9.6 vCPU-minutes."]}}